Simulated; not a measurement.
{"formula": "BaPbBr4", "space_group": "P4/mmm", "property": "relaxed structure and formation energy", "method": {"name": "r²SCAN+rVV10", "program": "dft"}, "notes": ["A learned potential took the relaxation's first steps, and DFT finished it. No distortion of lower symmetry was looked for, except any that an order of spins or orbitals brings, so the crystal may be unstable against one.", "The values with spin–orbit coupling rest on a further run, with no atom moved. All the others leave it out. In our tests on four compounds of Pb, formation energies lay 0.12 eV per atom below measured enthalpies on average without the coupling, and 0.03 below with it.", "The hull is built from a list of measured and predicted phases of these elements, in the same method. Most of those were relaxed by a learned potential and then loosely by DFT, which in a few left the potential's cell as it was.", "Without spin–orbit coupling, which lowers free atoms of Tl, Pb, Bi and Po, the cohesive energy is too high.", "The formation energy is relative to bcc Ba, fcc Pb and solid Br₂.", "Our list of phases has no other structure of this formula, so none was compared.", "Without spin–orbit coupling, the gap in r²SCAN+rVV10 of a halide of Tl or Pb is typically about 10% too narrow.", "With spin–orbit coupling a gap in r²SCAN+rVV10 is usually too narrow, so it needn't be nearer the real one than the gap without."], "structure": {"cell": {"a": 5.284, "c": 7.518}, "sites": [["Ba", "1a", 0, 0, 0], ["Pb", "1d", 0.5, 0.5, 0.5], ["Br", "4i", 0, 0.5, 0.2606]], "relaxed_in": "r²SCAN+rVV10", "before_relaxation": {"source": "a calculated one from the Alexandria database", "space_group": "P4/mmm", "cell": {"a": 5.365, "c": 7.644}, "sites": [["Ba", "1a", 0, 0, 0], ["Pb", "1d", 0.5, 0.5, 0.5], ["Br", "4i", 0, 0.5, 0.2608]]}}, "values": {"formation_energy_eV_per_atom": -1.762, "energy_above_hull_meV_per_atom": 44, "cohesive_energy_eV_per_atom": 3.64, "band_gap_eV": 2.97, "gap_is_direct": false, "least_direct_gap_eV": 3.15, "density_g_per_cm3": 5.26, "volume_Å3_per_atom": 34.98, "magnetic_order": "none", "formation_energy_with_spin_orbit_eV_per_atom": -1.708, "band_gap_with_spin_orbit_eV": 2.56, "least_direct_gap_with_spin_orbit_eV": 2.59, "dimensions_of_bonding": 3, "is_polar": false, "nearest_neighbours_Å": {"Pb–Br": 3.2, "Ba–Br": 3.29}, "neighbours": {"Ba": "8 Br at 3.29 Å [BaBr₈ cube]", "Pb": "8 Br at 3.20 Å [PbBr₈ cube]", "Br": "2 Pb at 3.20 Å and 2 Ba at 3.29 Å"}, "lowest_mixture_of_other_formulas": [{"formula": "BaBr2", "space_group": "Pnma", "share_of_atoms": 0.5, "formation_energy_eV_per_atom": -2.556, "structure_is_from": "the Materials Project"}, {"formula": "PbBr2", "space_group": "Pnma", "share_of_atoms": 0.5, "formation_energy_eV_per_atom": -1.055, "structure_is_from": "the Materials Project"}], "energy_above_that_mixture_meV_per_atom": 44}, "notes_on_the_results": {"notes": ["Through its 8 Br, Ba shares edges with 4 Ba and 8 Pb. Through its 8 Br, Pb shares edges with 8 Ba and 4 Pb.", "The relaxed crystal is itself among the listed phases, one from Alexandria.", "No moments survive from a start with parallel spins.", "The band gap is indirect, from M to Z. The least direct gap lies at Z."], "on_the_method": {"known_error": "On compounds with a large volume per atom in our tests, it missed measured formation enthalpies by 0.06 eV per atom and volumes by 1.7% on average. Its competing phases and elements may have used any of our builds. Put on one zero, their energies agreed within 0.13 meV per atom in nine of ten, but about one magnetic run in fifty ended in another state."}}, "run_times": {"relaxation_and_ground_state": ["The learned potential PET-MAD, first guess at the structure, which DFT may not use (6 atoms): 12 s on 4 vCPUs (Intel Xeon).", "r²SCAN+rVV10 single point, 2 runs (6 atoms): 5 s (36 k-points) and 10 s (75 k-points, spin-polarised) on 4 vCPUs (Intel Xeon).", "r²SCAN+rVV10 relaxation (6 atoms, 75 k-points, 5 steps): 12 s on 4 vCPUs (Intel Xeon).", "r²SCAN+rVV10 relaxation (6 atoms, 245 k-points, 3 steps): 7 s on 16 vCPUs (Intel Xeon).", "r²SCAN+rVV10 single point with band energies, 2 runs (6 atoms, 75 k-points): 7 s (bands at 9 k-points) and 9 s (bands at 41 k-points) on 4 vCPUs (Intel Xeon).", "r²SCAN+rVV10+SOC single point with band energies (6 atoms, 36 k-points, bands at 10 k-points): 13 s on 4 vCPUs (Intel Xeon).", "r²SCAN+rVV10+SOC single point with band energies (6 atoms, 36 k-points, with a search for the band edges over many further k-points): 5 s on 16 vCPUs (AMD EPYC).", "Together these used 7.7 vCPU-minutes."]}}